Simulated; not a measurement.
{"formula": "Cu3ZnGe", "space_group": "R-3m", "property": "plasma frequency and Fermi velocity", "method": {"name": "r²SCAN", "program": "The DFT code and BoltzTraP2 26.3.1", "known_error": "In our tests on 28 metals, its plasma frequencies missed the measured ones by 13% in the median and were mostly too high, most of all in the magnets Fe and FeSn, at 1.7 and 2.6 times the measured."}, "notes": ["BoltzTraP2 interpolated the bands from 512 irreducible k-points. The sums over the Fermi surface are at 300 K, without spin–orbit coupling. The plasma frequency is Drude's, unscreened. All electrons are taken to have one mean free path λ, which isn't calculated. Correlations that make electrons heavier are left out."], "values": {"plasma_frequency_eV": 4.48, "rms_fermi_velocity_1e5_m_per_s": 6.47, "resistivity_times_mean_free_path_1e-16_ohm_m2": 17.4, "lowest_plasma_frequency_eV": 4.23, "highest_plasma_frequency_eV": 4.6, "resistivity_times_mean_free_path_along_best_axis_1e-16_ohm_m2": 16.4, "resistivity_times_mean_free_path_along_worst_axis_1e-16_ohm_m2": 19.9}, "structure": {"cell": {"a": 5.106, "c": 18.461}, "sites": [["Cu", "18h", 0.1644, 0.8356, 0.4414], ["Zn", "6c", 0, 0, 0.1142], ["Ge", "6c", 0, 0, 0.3314]], "relaxed_in": "r²SCAN", "starting_structure": "a calculated one from the Alexandria database"}, "ground_state": {"method": "r²SCAN", "program": "dft", "energy_above_hull_meV_per_atom": 76, "magnetic_order": "none"}, "notes_on_the_results": {"notes": ["The plasma frequency is 4.60 eV in the ab plane and 4.23 along c, with a root mean square of 4.48. On their own k-mesh, these sums have 0.26 states per eV and atom at the Fermi level.", "The resistivity times λ is 16.4 × 10⁻¹⁶ Ω m² in the ab plane and 19.9 along c, with a harmonic mean of 17.4."]}, "run_times": {"this_property": ["r²SCAN single point with band energies (10 atoms, 320 k-points, bands at 72 k-points): 16 s on 4 vCPUs (Intel Xeon).", "r²SCAN single point with band energies, 4 runs (10 atoms, 320 k-points): from 8 s (bands at 168 k-points) to 25 s (bands at 512 k-points) on 16 vCPUs (Intel Xeon), summing to 61 s.", "BoltzTraP2, band interpolation and Boltzmann transport, 3 runs (10 atoms, 5 bands): from 7 s (72 irreducible k-points) to 8 s (168 irreducible k-points) on 4 vCPUs (AMD EPYC), summing to 22 s.", "Together these used 19 vCPU-minutes."]}}